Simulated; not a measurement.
{"formula": "TlMgAlCl6", "space_group": "P312", "property": "Bader charges", "method": {"name": "r²SCAN+rVV10, with Bader's analysis of the density", "program": "our DFT code", "known_error": "In our tests on over 100 crystals, our DFT code's and VASP's mean charges of an element differed by 0.01 e in the median, and by about 0.3 e at most, in perchlorates, where our DFT code's match a calculation with all the electrons."}, "notes": ["A Bader charge is not an oxidation state: in a salt it's usually smaller, and in an alloy it also counts how the atoms share the space.", "Our own script averages the atoms' charges, and gives any maximum of the density on a bond between two like atoms of a non-metal or metalloid to those atoms.", "The values leave out spin–orbit coupling.", "The remaining notes are on the crystal's structure and ground state.", "Without spin–orbit coupling, the gap in r²SCAN+rVV10 of a halide of Tl or Pb is typically about 10% too narrow.", "With spin–orbit coupling a gap in r²SCAN+rVV10 is usually too narrow, so it needn't be nearer the real one than the gap without."], "structure": {"cell": {"a": 6.27, "c": 7.025}, "sites": [["Tl", "1a", 0, 0, 0], ["Mg", "1d", "1/3", "2/3", 0.5], ["Al", "1f", "2/3", "1/3", 0.5], ["Cl", "6l", 0.3773, 0.0186, 0.6931]], "relaxed_in": "r²SCAN+rVV10", "starting_structure": "a calculated one from the Alexandria database"}, "values": {"mean_charges_e": {"Tl": 0.8, "Mg": 1.74, "Al": 2.47, "Cl": -0.84}, "mean_basin_volumes_Å3": {"Tl": 33.2, "Mg": 5.4, "Al": 4.2, "Cl": 31.0}}, "ground_state": {"method": "r²SCAN+rVV10", "program": "our DFT code", "energy_above_hull_meV_per_atom": 53, "magnetic_order": "none"}, "notes_on_the_results": {"notes": ["The basins leave out 4% of the cell, where the density is under 0.001 electrons per bohr³."]}, "run_times": {"this_property": ["Our DFT code, r²SCAN+rVV10 single point with Bader charges (9 atoms, 192 k-points): 31 s on 4 vCPUs (Intel Xeon)."]}}